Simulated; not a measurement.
{"formula": "BaIn2Ga", "space_group": "Amm2", "property": "orbital make-up of the electronic states", "method": {"name": "r²SCAN, with Löwdin's projections of the states", "program": "our DFT code", "known_error": "In our tests on 61 crystals, our DFT code and VASP agreed within 0.05 eV on a centre and 1 point on a share nine times in ten, but another choice of orbitals often changes a share by 10 to 60% of itself, and typically moves a centre by 0.1 eV, or by 0.3 for an early metal's d and 0.7 for a metal's p."}, "notes": ["Our DFT code projects the states on free atoms' orbitals, made orthogonal by Löwdin's method, and our own script averages over energy, so counts and shares are approximate.", "A shell's centre is the mean energy of the middle 80% of its filled states, over all its element's atoms, and its marks are the means around their 10% and 90% points. Its count includes its share of the bonds, so a formally empty shell has one too.", "Energies are from the Fermi level, and states are counted down to −17 eV. A shell may have gaps between its marks, so its centre is a mean and needn't be a level. Weight in a distant band can pull a mark far out, and the centre too.", "Densities of states are of both spins, and are converged to about 5%, except beside narrow peaks and in dips. Those at the Fermi level are averaged over about 0.1 eV, so beside a steep edge they take in its tail.", "The rest of the states lies in shells that aren't named, such as most elements' outer s, or in no orbital, as between the atoms. Most metals' empty p shells aren't projected on, so their neighbours' counts and shares take in part of that weight.", "The empty d shell of Ba is projected on for the shares, and not for the counts.", "The d shell of Ba is wide enough to take in part of the neighbours' states, so its weight at the Fermi level can be too high.", "These states are calculated without spin–orbit coupling, which would split Ba 5p and In 5p."], "structure": {"cell": {"a": 7.49, "b": 5.096, "c": 12.009}, "sites": [["Ba", "2a", 0, 0, 0], ["Ba", "2b", 0.5, 0, 0.1949], ["In", "2a", 0, 0, 0.2939], ["In", "2b", 0.5, 0, 0.895], ["In", "4c", 0.2999, 0, 0.4861], ["Ga", "4c", 0.1848, 0, 0.7149]], "relaxed_in": "r²SCAN", "starting_structure": "a calculated one from the Alexandria database"}, "values": {"filled_shells": {"Ba 5p": {"electrons_per_atom": 5.9, "centre_eV": -13.98, "lower_mark_eV": -14.2, "upper_mark_eV": -13.3}, "In 5s": {"electrons_per_atom": 1.3, "centre_eV": -5.44, "lower_mark_eV": -8.0, "upper_mark_eV": -2.1}, "In 5p": {"electrons_per_atom": 2.2, "centre_eV": -2.73, "lower_mark_eV": -8.0, "upper_mark_eV": -0.6}, "Ga 4s": {"electrons_per_atom": 1.3, "centre_eV": -5.91, "lower_mark_eV": -8.3, "upper_mark_eV": -2.1}, "Ga 4p": {"electrons_per_atom": 2.2, "centre_eV": -2.65, "lower_mark_eV": -7.4, "upper_mark_eV": -0.5}}, "states_at_the_fermi_level_per_eV_per_atom": 0.42, "mean_states_per_eV_per_atom_in_ranges_from_the_fermi_level": {"−1.5 to 0 eV": 0.46, "−0.3 to 0 eV": 0.39, "0 to 0.3 eV": 0.45, "0 to 1.5 eV": 0.51}, "shares_at_the_fermi_level_percent": {"In 5p": 31, "Ba 5d": 30, "Ga 4p": 22, "In 5s": 8, "Ga 4s": 5, "the rest": 5}, "states_at_the_fermi_level_per_eV_per_atom_of_its_element": {"Ba 5d": 0.5, "In 5s": 0.067, "In 5p": 0.26, "Ga 4s": 0.078, "Ga 4p": 0.37}}, "ground_state": {"method": "r²SCAN", "program": "our DFT code", "energy_above_hull_meV_per_atom": 127, "magnetic_order": "none"}, "notes_on_the_results": {"notes": ["Within 1.5 eV of the Fermi level the density of states, per eV and atom and averaged over about 0.1 eV, is highest (0.77) at −1.40 eV. It stays above half of that from −2.23 to −1.02 eV, which reaches beyond those 1.5 eV. Within 1.5 eV of the Fermi level it is lowest (0.31) at −0.80 eV."]}, "run_times": {"this_property": ["Our DFT code, r²SCAN single point with density of states, 2 runs (8 atoms, 320 k-points, 1,764-point k-mesh for the density of states): 57 to 68 s each on 16 vCPUs (AMD EPYC).", "Of these, the runs added for the analysis of the shells (methods run: r²SCAN) used 18 vCPU-minutes.", "Of these, the runs added for the analysis of the Fermi level (methods run: r²SCAN) used 15 vCPU-minutes.", "A calculation may also rest on runs that weren't added for it."]}}